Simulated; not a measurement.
{"formula": "Ca2AgGe", "space_group": "P4/mmm", "property": "orbital make-up of the electronic states", "method": {"name": "r²SCAN, with Löwdin's projections of the states", "program": "our DFT code", "known_error": "In our tests on 61 crystals, our DFT code and VASP agreed within 0.05 eV on a centre and 1 point on a share nine times in ten, but another choice of orbitals often changes a share by 10 to 60% of itself, and typically moves a centre by 0.1 eV, or by 0.3 for an early metal's d and 0.7 for a metal's p."}, "notes": ["Our DFT code projects the states on free atoms' orbitals, made orthogonal by Löwdin's method, and our own script averages over energy, so counts and shares are approximate.", "A shell's centre is the mean energy of the middle 80% of its filled states, over all its element's atoms, and its marks are the means around their 10% and 90% points. Its count includes its share of the bonds, so a formally empty shell has one too.", "Energies are from the Fermi level, and states are counted down to −12 eV, or −17 for Ge 4s and Ge 4p. A shell may have gaps between its marks, so its centre is a mean and needn't be a level. Weight in a distant band can pull a mark far out, and the centre too.", "Densities of states are of both spins, and are converged to about 5%, except beside narrow peaks and in dips. Those at the Fermi level are averaged over about 0.1 eV, so beside a steep edge they take in its tail.", "The rest of the states lies in shells that aren't named, such as most elements' outer s, or in no orbital, as between the atoms. Most metals' empty p shells aren't projected on, so their neighbours' counts and shares take in part of that weight.", "The empty d shell of Ca is projected on for the shares, and not for the counts.", "The d shell of Ca is wide enough to take in part of the neighbours' states, so its weight at the Fermi level can be too high."], "caution": "The crystal's structure or ground state is in some doubt; see the notes after the results.", "values": {"filled_shells": {"Ag 4d": {"electrons_per_atom": 9.9, "centre_eV": -4.98, "lower_mark_eV": -5.2, "upper_mark_eV": -4.7}, "Ge 4s": {"electrons_per_atom": 1.8, "centre_eV": -8.03, "lower_mark_eV": -9.0, "upper_mark_eV": -4.9}, "Ge 4p": {"electrons_per_atom": 3.7, "centre_eV": -1.8, "lower_mark_eV": -3.4, "upper_mark_eV": -0.5}}, "states_at_the_fermi_level_per_eV_per_atom": 0.35, "mean_states_per_eV_per_atom_in_ranges_from_the_fermi_level": {"−1.5 to 0 eV": 0.44, "−0.3 to 0 eV": 0.34, "0 to 0.3 eV": 0.39, "0 to 1.5 eV": 0.43}, "shares_at_the_fermi_level_percent": {"Ca 3d": 41, "Ge 4p": 28, "Ge 4s": 2, "Ag 4d": 1, "the rest": 28}, "states_at_the_fermi_level_per_eV_per_atom_of_its_element": {"Ca 3d": 0.28, "Ag 4d": 0.018, "Ge 4s": 0.031, "Ge 4p": 0.39}}, "structure": {"cell": {"a": 3.559, "c": 7.641}, "sites": [["Ca", "2g", 0, 0, 0.2594], ["Ag", "1c", 0.5, 0.5, 0], ["Ge", "1d", 0.5, 0.5, 0.5]], "relaxed_in": "r²SCAN", "starting_structure": "a calculated one from the Alexandria database"}, "ground_state": {"method": "r²SCAN", "program": "our DFT code", "energy_above_hull_meV_per_atom": 107, "magnetic_order": "none"}, "notes_on_the_results": {"notes": ["Within 1.5 eV of the Fermi level the density of states, per eV and atom and averaged over about 0.1 eV, is highest (0.54) at the upper end of that range. Within 1.5 eV of the Fermi level it is lowest (0.33) at −0.10 eV.", "The remaining notes are on the crystal's structure and ground state.", "Another structure of this formula, one from the Materials Project in space group Fm-3m, lies 60 meV per atom below the crystal."]}, "run_times": {"this_property": ["Our DFT code, r²SCAN single point with density of states, 2 runs (4 atoms, 500 k-points, 2,916-point k-mesh for the density of states): 26 to 33 s each on 4 vCPUs (Intel Xeon).", "Of these, the runs added for the analysis of the shells (methods run: r²SCAN) used 1.7 vCPU-minutes.", "Of these, the runs added for the analysis of the Fermi level (methods run: r²SCAN) used 2.2 vCPU-minutes.", "A calculation may also rest on runs that weren't added for it."]}}